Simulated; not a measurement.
{"title": "B₂H₆(g) → BH₃* + BH₃(g), at the two atoms of one dimer (bare Si and bare Si) on otherwise Br-covered Si(001)-2×1", "sort": "dissociative adsorption", "process": "epitaxy on Si from the vapour, or its doping, pretreatment or contamination", "equation": "B₂H₆(g) → BH₃* + BH₃(g)", "surface": "Br-covered Si(001)-2×1: rows of dimers, eight to a cell. Each dangling bond bears Br, except at the reacting site. The site is the two atoms of one dimer (Si and Si), which are bare. What it costs to uncover a site isn't counted. In the equation, * marks a group on the surface.", "molecules": ["diborane"], "series": [{"series": "dissociative adsorption, as the cover of the other sites changes (reaction: B₂H₆(g) → BH₃* + BH₃(g); crystal: Si; face: (001)-2×1; at the two atoms of one dimer (bare Si and bare Si))", "what_changes": "the cover of the other sites", "here": "Br"}, {"series": "dissociative adsorption, as the reaction changes (crystal: Si; face: (001)-2×1; cover of the other sites: Br; at the two atoms of one dimer (bare Si and bare Si))", "what_changes": "the reaction", "here": "B₂H₆(g) → BH₃* + BH₃(g)"}], "method": {"slab": "The slab has 7 atomic layers, and was built at the bulk's r²SCAN+rVV10 lattice constants. Its lowest two layers are held, as is the underside's ending of H. The top's reconstruction and cover were chosen, and weren't tested against others. For this record DFT relaxed all but the 64 held atoms of the slab's 158 (Si₁₁₂H₃₂Br₁₄), in a periodic cell of 15.37 by 15.37 Å at 90° (2.36 nm²) that is 27.5 Å high.", "dft": "Plane-wave PAW DFT in our DFT code, with a cutoff of 510 eV (around which the plane waves fade out), the single k-point (0.25, 0.25), Gaussian smearing of 0.02 eV and a dipole correction. Each gas is one molecule in a box, at the same cutoff. Structures were converged on r²SCAN+rVV10's own forces, to 0.03 eV/Å unless a doubt says otherwise, by our optimiser, in which a learned potential only chooses the next point. Each energy is then a single point with a search for lower electronic states, magnetic ones included. The values in HSE06-D3(BJ), rev-vdW-DF2 and RPBE are such single points on r²SCAN+rVV10's structures, and not those methods' own minima or saddles. RPBE has no dispersion term, so can put a state that dispersion binds, as it does a large adsorbed molecule, far too high.", "search": "Paths were searched with the potential PET-MAD (PET-MAD-S 1.6, learned from r²SCAN without spin), with D3(BJ) added. From 2 choices of reacting atoms it relaxed 150 poses with the bonds half made, tried to climb from 19 of them to saddles, and drove the bonds from 10 other starts, and found 9 paths, repeats included. 2 of the lowest paths were then tried in DFT. The record gives one that runs downhill from the gas if there is one, and otherwise the lowest, preferring those without side reactions. Each saddle has a negative curvature in DFT, and was followed down on both sides. A lower path, or another reaction altogether, may exist. Any barrier between the gas and the path's start wasn't searched for in DFT.", "clusters": "A value “on a cluster” is the slab's in HSE06-D3(BJ), plus the named method's less HSE06-D3(BJ)'s on H18B2Si9, which is cut from each structure around the reacting atoms, with H on its 12 cut bonds. A gas is its own cluster. Those runs are our DFT code's, all-electron and scalar-relativistic, with the functionals in x2c-TZVPPall with added diffuse functions, and with no counterpoise correction. CCSD(T) is on restricted Hartree–Fock orbitals, with a frozen core and frozen natural orbitals, in x2c-TZVPPall, and MP2 adds the step to x2c-QZVPPall with diffuse functions, without extrapolating. Whatever the cluster leaves out, such as most of a molecule's binding by dispersion, stays the hybrid's. As a test of the cut, the change from r²SCAN+rVV10 to HSE06-D3(BJ) in the reaction energy differs by 0.04 eV between cluster and slab, or 27% of that value.", "zero_point_terms": "They are harmonic, from the vibrations of 12 atoms at and around the reacting bonds, with all the others held. Each is for r²SCAN+rVV10's own states, and needn't suit a method whose value is between others.", "warnings": "The optimiser's points go through the program's interface for dynamics, which can warn of a trajectory's energy whenever the search jumps to an unrelated structure. A real change of electronic state at a given structure shows against its single point, and is then listed as a doubt."}, "known_errors": ["This sort of step missed our check against measurements. Against 3 measured activation energies of hydrides' and HCl's sticking on Si(001) and Ge(001), with zero-point terms added and the lowest of our mechanisms for each, r²SCAN+rVV10 was off by 0.33 eV on average (98% of their mean size), and too low in each. On the same structures the error was 0.26 eV (77%) in HSE06-D3(BJ), 0.21 eV (62%) in rev-vdW-DF2, 0.19 eV (57%) in RPBE. An apparent activation energy of sticking is only a rough measure of the saddle's energy from the gas.", "In 94 random steps of this kind, a second search with two to four times the tries found a path more than 0.1 eV lower, or one with no barrier, in 6, where barriers averaged 1.0 eV. Six slower ones hadn't ended, and neither search can find a mechanism that wasn't among its routes.", "On our structures, mostly of non-metals, VASP's single points repeated 133 of r²SCAN+rVV10's barriers to 0.008 eV on average (1% of their mean size), and 159 reaction energies to 0.012 eV (1%). A finer k-mesh moved such values by under 0.01 eV on average (under 1%), and by 0.17 eV at most.", "Energies are electronic ones, extrapolated to no smearing, with no zero-point, thermal or entropy terms and no spin–orbit coupling. They hold for this slab and coverage, and the slab's size wasn't varied for this case."], "reacting_bonds": {"site_and_mechanism": "one BH₃ stays on a surface Si atom", "bonds_to_form": ["B159–Si12"], "bonds_to_break": ["B159–B160", "B159–H161", "B160–H162"], "bonds_free_to_break_or_stay": ["B159–H164"]}, "outcome": "One saddle was found on the path. After that the atoms had to be dragged into the product's bonding, and fell out of it when they were let go, so the path's end is no minimum. The path's largest rise is from intermediate 1 to the products apart.", "values": [{"quantity": "barrier, for a part of the step", "definition": "The energy of the saddle less that of the path's start.", "eV": {"r²SCAN+rVV10": 0.18, "CCSD(T) on a cluster": 0.37, "HSE06-D3(BJ)": 0.2, "rev-vdW-DF2": 0.25, "RPBE": 0.23, "ωB97M-V on a cluster": 0.38}, "agreement": "The slab's 3 methods with dispersion span 0.07 eV, or 39% of r²SCAN+rVV10's value.", "zero_point_term_to_add_eV": {"r²SCAN+rVV10": -0.06}}, {"quantity": "saddle's energy from the gas, for a part of the step", "definition": "The energy of the saddle less that of the reactants apart. It's negative where the saddle lies below the gas's level.", "eV": {"r²SCAN+rVV10": -0.27, "CCSD(T) on a cluster": -0.03, "HSE06-D3(BJ)": -0.33, "rev-vdW-DF2": -0.19, "RPBE": 0.41, "ωB97M-V on a cluster": -0.1}, "agreement": "The slab's 3 methods with dispersion agree on the sign, and span 0.14 eV, or 52% of r²SCAN+rVV10's value. RPBE, without dispersion, has the opposite sign to r²SCAN+rVV10.", "zero_point_term_to_add_eV": {"r²SCAN+rVV10": -0.03}}, {"quantity": "largest rise", "definition": "Each method's own largest rise from one state to a later one, between the reactants and the products, among the states that it calculated. In r²SCAN+rVV10 it's from intermediate 1 to the products apart.", "eV": {"r²SCAN+rVV10": 0.52, "CCSD(T) on a cluster": 0.37, "HSE06-D3(BJ)": 0.56, "rev-vdW-DF2": 0.49, "RPBE": 0.41, "ωB97M-V on a cluster": 0.38}, "agreement": "The slab's 3 methods with dispersion span 0.07 eV, or 13% of r²SCAN+rVV10's value.", "zero_point_term_to_add_eV": {"r²SCAN+rVV10": -0.13}}, {"quantity": "adsorption energy", "definition": "The energy of the path's start less that of the reactants apart. It's negative where the gas binds, before it reacts. Only places near the reacting sites were searched.", "eV": {"r²SCAN+rVV10": -0.45, "CCSD(T) on a cluster": -0.39, "HSE06-D3(BJ)": -0.53, "rev-vdW-DF2": -0.43, "RPBE": 0.18, "ωB97M-V on a cluster": -0.49}, "agreement": "The slab's 3 methods with dispersion agree on the sign, and span 0.10 eV, or 22% of r²SCAN+rVV10's value. RPBE, without dispersion, has the opposite sign to r²SCAN+rVV10.", "zero_point_term_to_add_eV": {"r²SCAN+rVV10": 0.03}}, {"quantity": "reaction energy", "definition": "The energy of the products apart less that of the reactants apart. It's negative where the step releases energy. The surface after was relaxed from this path's end, and may not be in its lowest form.", "eV": {"r²SCAN+rVV10": -0.15, "CCSD(T) on a cluster": -0.15, "HSE06-D3(BJ)": -0.09, "rev-vdW-DF2": -0.01, "RPBE": 0.29, "ωB97M-V on a cluster": -0.19}, "agreement": "The slab's 3 methods with dispersion agree on the sign, and span 0.14 eV, or 93% of r²SCAN+rVV10's value. RPBE, without dispersion, has the opposite sign to r²SCAN+rVV10.", "zero_point_term_to_add_eV": {"r²SCAN+rVV10": -0.18}}], "notes": ["Where two minima follow each other on the path, the saddle between them wasn't located. They can differ in conformation or in bonding.", "No rate is given, since the barrier or the vibrations that were calculated don't support one.", "HSE06-D3(BJ)'s values, and those on a cluster that build on them, are less sure, since the program warned of the surface before the step, the path's start and the saddle (dispersion reference change)."], "states": {"about": "All of these are r²SCAN+rVV10's, unless a key names another method. An atom's number is its place in the cell, and a bonded neighbour is any atom within about 1.3 times the sum of the covalent radii, which at a saddle can be a mere contact. Energies count from the surface before the step, with any arriving gas far away. An imaginary wavenumber is from DFT's curvature along a direction that the optimiser's model gave, so its size is a lower limit. Stiff vibrations are the harmonic ones above 1300 cm⁻¹, of the atoms around the reacting bonds alone. Bader's charges are left out where their basins were doubtful, and on a slab with covalent bonds between like atoms, where their signs can mislead. Löwdin's are on another scale, and are too positive by the electrons that their orbitals miss, as their mean shows. A slab's gap and edges are those of the whole thin slab at its k-points, surface states and underside included, so they aren't the material's own. Those points omit Γ, so they can overstate even the slab's gap, and serve only to compare states. Where a molecule has no bound empty level, its LUMO is a state of its box. The dipole is the whole cell's, and is positive where its positive end is on top.", "in_order": [{"state": "the surface before the step", "is": "a minimum", "bonded_neighbours_Å": {"Si12": "Si11 2.30, Si28 2.33, Si24 2.33"}, "loewdin_charges_e": {"Si12": 0.25, "mean of all atoms": 0.04}, "gap_eV": {"r²SCAN+rVV10": 1.17, "HSE06-D3(BJ)": 1.57}, "band_edges_from_the_vacuum_eV": {"r²SCAN+rVV10": {"highest_filled": -5.88, "lowest_empty": -4.71}, "HSE06-D3(BJ)": {"highest_filled": -6.12, "lowest_empty": -4.55}}, "dipole_e_Å": -0.86}, {"state": "the arriving gas", "is": "a molecule of B₂H₆", "lengths_Å": {"B159–B160": 1.75, "B159–H161": 1.31, "B160–H162": 1.31, "B159–H164": 1.19}, "stiff_vibrations_per_cm": [1711, 1884, 2027, 2189, 2600, 2614, 2691, 2706], "bonded_neighbours_Å": {"B159": "H163 1.19, H164 1.19, H162 1.31, H161 1.31, B160 1.75", "B160": "H166 1.19, H165 1.19, H161 1.31, H162 1.31, B159 1.75", "H161": "B160 1.31, B159 1.31", "H162": "B159 1.31, B160 1.31"}, "loewdin_charges_e": {"B159": -0.15, "B160": -0.15, "H161": 0.21, "H162": 0.21, "mean of all atoms": 0.05}, "homo_lumo_gap_eV": {"r²SCAN+rVV10": 6.54, "HSE06-D3(BJ)": 7.48}}, {"state": "the path's start", "is": "a minimum", "energy_eV": -0.45, "lengths_Å": {"B159–Si12": 2.75, "B159–B160": 1.73, "B159–H161": 1.3, "B160–H162": 1.34, "B159–H164": 1.25}, "stiff_vibrations_per_cm": [1644, 1803, 2069, 2133, 2187, 2629, 2729, 2738], "bonded_neighbours_Å": {"Si12": "H164 1.85, Si24 2.35, Si28 2.35, Si11 2.37", "B159": "H163 1.18, H164 1.25, H162 1.30, H161 1.30, B160 1.73", "B160": "H166 1.18, H165 1.19, H161 1.33, H162 1.34, B159 1.73", "H161": "B159 1.30, B160 1.33", "H162": "B159 1.30, B160 1.34"}, "loewdin_charges_e": {"Si12": 0.3, "B159": -0.12, "B160": -0.13, "H161": 0.23, "H162": 0.23, "mean of all atoms": 0.04}, "gap_eV": {"r²SCAN+rVV10": 1.46, "HSE06-D3(BJ)": 1.87}, "dipole_e_Å": -0.62, "other_bonds_since_the_reactants": "Si12–H164 formed"}, {"state": "the saddle", "is": "a saddle", "energy_eV": -0.27, "lengths_Å": {"B159–Si12": 2.35, "B159–B160": 1.8, "B159–H161": 1.55, "B160–H162": 1.34, "B159–H164": 1.32}, "angles_deg": {"B160–B159–Si12": 142, "H161–B159–Si12": 127, "H164–B159–Si12": 44}, "imaginary_wavenumber_per_cm": 245, "stiff_vibrations_per_cm": [1548, 1654, 1763, 2088, 2309, 2600, 2689, 2700], "bonded_neighbours_Å": {"Si12": "H164 1.68, Si24 2.35, Si28 2.35, Si11 2.36, B159 2.35", "B159": "H163 1.18, H162 1.30, H164 1.32, B160 1.80, Si12 2.35, Si11 2.53", "B160": "H166 1.19, H165 1.19, H161 1.25, H162 1.34, B159 1.80", "H161": "B160 1.25", "H162": "B159 1.30, B160 1.34"}, "loewdin_charges_e": {"Si12": 0.34, "B159": -0.16, "B160": -0.31, "H161": 0.18, "H162": 0.23, "mean of all atoms": 0.04}, "gap_eV": {"r²SCAN+rVV10": 1.54, "HSE06-D3(BJ)": 1.93}, "dipole_e_Å": -0.88, "other_bonds_since_the_reactants": "Si11–B159 and Si12–H164 formed"}, {"state": "intermediate 1", "is": "a minimum", "energy_eV": -0.67, "lengths_Å": {"B159–Si12": 2.27, "B159–B160": 2.12, "B159–H161": 2.46, "B160–H162": 1.41, "B159–H164": 1.43}, "stiff_vibrations_per_cm": [1558, 1727, 2094, 2497, 2578, 2599, 2659], "bonded_neighbours_Å": {"Si12": "H164 1.61, B159 2.27, Si24 2.33, Si28 2.33, Si11 2.36", "B159": "H163 1.19, H162 1.26, H164 1.43, Si11 2.04, Si12 2.27, B160 2.12", "B160": "H165 1.20, H161 1.20, H166 1.20, H162 1.41, B159 2.12", "H161": "B160 1.20", "H162": "B159 1.26, B160 1.41"}, "loewdin_charges_e": {"Si12": 0.31, "B159": -0.34, "B160": -0.35, "H161": 0.05, "H162": 0.19, "mean of all atoms": 0.04}, "gap_eV": {"r²SCAN+rVV10": 1.84, "HSE06-D3(BJ)": 2.29}, "dipole_e_Å": -1.19, "other_bonds_since_the_reactants": "Si11–B159 and Si12–H164 formed"}, {"state": "the path's end", "is": "no minimum, but the point to which the atoms were dragged", "energy_eV": -0.26, "lengths_Å": {"B159–Si12": 2.27, "B159–B160": 3.71, "B159–H161": 3.79, "B160–H162": 3.08, "B159–H164": 1.44}, "other_bonds_since_the_reactants": "Si11–B159 and Si12–H164 formed"}, {"state": "the surface after the step", "is": "a minimum", "lengths_Å": {"B159–Si12": 2.26, "B159–H164": 1.45}, "stiff_vibrations_per_cm": [1756, 2550, 2649], "bonded_neighbours_Å": {"Si12": "H164 1.59, B159 2.26, Si28 2.33, Si24 2.33, Si11 2.37", "B159": "H162 1.20, H163 1.20, H164 1.45, Si11 2.03, Si12 2.26", "H162": "B159 1.20"}, "loewdin_charges_e": {"Si12": 0.31, "B159": -0.46, "H162": 0.09, "mean of all atoms": 0.04}, "gap_eV": {"r²SCAN+rVV10": 1.79, "HSE06-D3(BJ)": 2.22}, "band_edges_from_the_vacuum_eV": {"r²SCAN+rVV10": {"highest_filled": -6.07, "lowest_empty": -4.28}, "HSE06-D3(BJ)": {"highest_filled": -6.36, "lowest_empty": -4.14}}, "dipole_e_Å": -0.86, "other_bonds_since_the_reactants": "Si11–B159 and Si12–H164 formed"}, {"state": "the leaving gas", "is": "a molecule of BH₃", "stiff_vibrations_per_cm": [2565, 2692, 2693], "bonded_neighbours_Å": {"B160": "H165 1.19, H161 1.19, H166 1.19", "H161": "B160 1.19"}, "loewdin_charges_e": {"B160": 0.02, "H161": 0.06, "mean of all atoms": 0.05}, "homo_lumo_gap_eV": {"r²SCAN+rVV10": 6.27, "HSE06-D3(BJ)": 7.17}}]}, "structures": {"about": "Positions in Å of the reacting groups and the atoms that hold them, with the vacuum along +z. The slab is periodic in its plane, so two bonded atoms may be printed a cell apart. The minima and saddles are r²SCAN+rVV10's.", "the path's start": "Si11 8.19 7.67 15.30; Si12 10.50 7.69 14.73; Si24 11.42 5.76 13.76; Si28 11.42 9.62 13.74; B159 10.95 8.05 17.41; B160 11.66 7.24 18.77; H161 11.99 8.36 18.14; H162 10.64 6.91 17.97; H163 10.10 8.85 17.49; H164 11.46 7.76 16.30; H165 11.21 7.53 19.83; H166 12.54 6.45 18.62", "the saddle": "Si11 8.24 7.67 15.16; Si12 10.55 7.68 14.73; Si24 11.42 5.73 13.75; Si28 11.42 9.63 13.75; B159 9.96 8.04 16.97; B160 10.06 7.30 18.61; H161 10.90 8.12 18.19; H162 9.29 7.08 17.54; H163 9.68 9.19 16.91; H164 11.04 7.66 16.33; H165 9.33 7.83 19.39; H166 10.54 6.23 18.79", "the surface after the step": "Si11 8.33 7.69 15.02; Si12 10.68 7.69 14.77; Si24 11.42 5.73 13.75; Si28 11.42 9.65 13.75; B159 9.48 7.69 16.69; H162 9.50 6.65 17.28; H163 9.50 8.74 17.26; H164 10.89 7.69 16.35"}, "run_times": ["relaxations with the learned potential PET-MAD and D3(BJ) (158 atoms): 796 s on 8 vCPUs (AMD EPYC).", "search for the step's paths with the learned potential PET-MAD and D3(BJ) (166 atoms): 6,711 s on 16 vCPUs (AMD EPYC).", "r²SCAN+rVV10 relaxation in our DFT code, with the learned potential PET-MAD choosing the steps, 9 runs (158 to 166 atoms): 93 to 350 s each on 16 vCPUs (AMD EPYC).", "r²SCAN+rVV10 single point in our DFT code, with a search for lower electronic states, 13 runs (158 to 166 atoms): 113 to 307 s each on 16 vCPUs (AMD EPYC, Intel Xeon).", "r²SCAN+rVV10 relaxation of a molecule in our DFT code, with the learned potential PET-MAD choosing the steps, 2 runs (4 to 8 atoms): 18 to 31 s each on 8 vCPUs (AMD EPYC).", "r²SCAN+rVV10 single point of a molecule in our DFT code, with a search for lower electronic states, 2 runs (4 to 8 atoms): 19 to 28 s each on 8 vCPUs (AMD EPYC).", "r²SCAN+rVV10 search for saddles and their ends in our DFT code, with the learned potential PET-MAD choosing the steps (166 atoms): 2,053 s on 16 vCPUs (AMD EPYC).", "search for the lowest product with the learned potential PET-MAD and D3(BJ) (166 atoms): 461 s on 16 vCPUs (AMD EPYC).", "rev-vdW-DF2 single point in our DFT code, with a search for lower electronic states, 2 runs (158 to 162 atoms): 86 to 257 s each on 16 vCPUs (AMD EPYC, Intel Xeon).", "RPBE single point in our DFT code, with a search for lower electronic states, 2 runs (158 to 162 atoms): 69 to 103 s each on 16 vCPUs (AMD EPYC, Intel Xeon 6975P-C).", "HSE06-D3(BJ) single point in our DFT code, with a search for lower electronic states (162 atoms): 957 s on 16 vCPUs (Intel Xeon).", "a run of our DFT code that needed more memory (162 atoms): 2,482 s on 16 vCPUs (Intel Xeon).", "ωB97M-V single point in our DFT code, with a search for lower electronic states (162 atoms): 1,669 s on 32 vCPUs (AMD EPYC).", "rev-vdW-DF2 single point of a molecule in our DFT code, with a search for lower electronic states, 2 runs (4 to 8 atoms): 9 to 22 s each on 8 vCPUs (AMD EPYC).", "RPBE single point of a molecule in our DFT code, with a search for lower electronic states, 2 runs (4 to 8 atoms): 6 to 10 s each on 8 vCPUs (AMD EPYC).", "HSE06-D3(BJ) single point of a molecule in our DFT code, with a search for lower electronic states, 2 runs (4 to 8 atoms): 13 to 22 s each on 8 vCPUs (AMD EPYC).", "HSE06-D3(BJ) single point in our DFT code, with a search for lower electronic states (158 atoms): 24 s on one H200.", "rev-vdW-DF2 single points on 4 structures in our DFT code, with a search for lower electronic states (166 atoms): 535 s on 16 vCPUs (AMD EPYC).", "RPBE single points on 4 structures in our DFT code, with a search for lower electronic states (166 atoms): 476 s on 16 vCPUs (Intel Xeon).", "HSE06-D3(BJ) single points on 4 structures in our DFT code, with a search for lower electronic states (166 atoms): 102 s on one H200.", "r²SCAN+rVV10 force constants by finite differences in our DFT code, 5 runs (158 to 166 atoms): 519 to 1,685 s each on 16 vCPUs (AMD EPYC, Intel Xeon).", "r²SCAN+rVV10 force constants by finite differences in our DFT code, 2 runs (4 to 8 atoms): 81 to 83 s each on 8 vCPUs (AMD EPYC).", "single points of a molecule or a capped cluster in HSE06-D3(BJ), ωB97M-V, r²SCAN+rVV10, in a triple-zeta basis, in our DFT code, 7 runs (4 to 29 atoms): 3 to 73 s each on 8 vCPUs (AMD EPYC).", "CCSD(T) of a molecule or a capped cluster in a triple-zeta basis, with MP2 in a quadruple-zeta one, in our DFT code, 5 runs (21 to 29 atoms): 120 to 290 s each on 32 vCPUs (AMD EPYC, Intel Xeon).", "CCSD(T) of a molecule or a capped cluster in a triple-zeta basis, with MP2 in a quadruple-zeta one, in our DFT code, 2 runs (4 to 8 atoms): 3 to 5 s each on 8 vCPUs (AMD EPYC)."]}